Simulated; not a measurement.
{"series": "cyclo[C(CHCH)CHCHCHCH]* → cyclo[C(CHC)CHCHCHCH]* + H*, on the clean faces of conductors", "what_changes": "the face", "about": "These values are gathered from the members' own records, and the series may have further members that aren't given here. A pair of members is compared in the methods that have both. The methods disagree on it if two put it in opposite orders, each by more than any stated margin, and it's otherwise too close to tell if one is within that margin. Signs are counted likewise. A percentage is null where the mean size is within the margin. Agreement between methods doesn't show that they're right.", "quantities": [{"quantity": "the reaction's energy, in eV", "methods_and_checks": ["Plane-wave PAW DFT. rev-vdW-DF2 made the structures and vibrations, from starts that learned potentials proposed, and r²SCAN+rVV10, optB88-vdW and RPBE are single points on those structures. optB88-vdW is close kin to rev-vdW-DF2, so their agreement shows little, and RPBE has no dispersion, so it binds large fragments too weakly. A star marks what is adsorbed. Each fragment is alone in its cell on a clean face, where a film that grows is crowded and rough. Energies are electronic, with no zero-point energy unless they say so. Against 9 binding energies of H, O and small molecules on Ru, Rh and Ir, derived from measurements, the mean absolute error was 0.33 eV (29% of the mean size) in rev-vdW-DF2, 0.49 (43%) in r²SCAN+rVV10, 0.33 (29%) in optB88-vdW and 0.29 (25%) in RPBE. In rev-vdW-DF2, all of them were too strong. RPBE's error is mostly that of NH₃ and two alkanes, which it binds too weakly or not at all. In rev-vdW-DF2, 7 differences between them of over 0.2 eV (0.61 on average) were 25% off, and 100% had the right sign. So rev-vdW-DF2 missed our pass mark (0.2 eV and 25%, with differences under 50% off and 85% right in sign). Trends between faces are barely tested. No measured case had a halogen, a precursor or a large ligand, or was on Mo or a compound."], "members": [{"member": "Co(0001)", "note": "cyclo[C(CHC)CHCHCHCH]* changes the cell's moment by -3.5 μB in rev-vdW-DF2, but by -1.3 in r²SCAN+rVV10, so their magnetic states may differ.", "rev-vdW-DF2": -0.05, "r²SCAN+rVV10": 0.07, "optB88-vdW": -0.02, "RPBE": 0.03}, {"member": "Ir(111)", "rev-vdW-DF2": 0.06, "r²SCAN+rVV10": 0.03, "optB88-vdW": 0.1, "RPBE": 0.09}, {"member": "Mo(110)", "rev-vdW-DF2": -0.25, "r²SCAN+rVV10": -0.31, "optB88-vdW": -0.25, "RPBE": -0.24}, {"member": "Ni(111)", "rev-vdW-DF2": -0.04, "r²SCAN+rVV10": 0.05, "optB88-vdW": -0.01, "RPBE": 0.02}, {"member": "Ni₂Al₃(10-11)", "rev-vdW-DF2": -0.2, "r²SCAN+rVV10": -0.25, "optB88-vdW": -0.25, "RPBE": -0.2}, {"member": "Rh(111)", "rev-vdW-DF2": 0.0, "r²SCAN+rVV10": -0.05, "optB88-vdW": 0.05, "RPBE": 0.02}, {"member": "Ru(0001)", "rev-vdW-DF2": -0.24, "r²SCAN+rVV10": -0.29, "optB88-vdW": -0.18, "RPBE": -0.21}, {"member": "Ru(10-11)", "rev-vdW-DF2": -0.42, "r²SCAN+rVV10": -0.48, "optB88-vdW": -0.33, "RPBE": -0.38}, {"member": "RuAl(100)", "rev-vdW-DF2": 0.78, "r²SCAN+rVV10": 0.87, "optB88-vdW": 0.79, "RPBE": 0.91}, {"member": "RuAl(110)", "rev-vdW-DF2": -0.06, "r²SCAN+rVV10": -0.18, "optB88-vdW": -0.02, "RPBE": -0.02}], "agreement": {"margin": 0.05, "all methods but RPBE": {"on_each_member's_sign": {"agree": 5, "disagree": 0, "too_close_to_tell": 5}, "on_each_pair's_order": {"agree": 34, "disagree": 2, "too_close_to_tell": 9}}, "all methods": {"on_each_member's_sign": {"agree": 5, "disagree": 0, "too_close_to_tell": 5}, "on_each_pair's_order": {"agree": 33, "disagree": 2, "too_close_to_tell": 10}}, "r²SCAN+rVV10 against rev-vdW-DF2": {"on_each_member's_sign": {"agree": 6, "disagree": 0, "too_close_to_tell": 4}, "on_each_pair's_order": {"agree": 35, "disagree": 0, "too_close_to_tell": 10}, "mean_difference": -0.012, "mean_absolute_difference_as_percent_of_the_mean_size": 34.3, "mean_absolute_difference_in_changes_between_members_as_percent_of_their_mean_size": 27.4}, "optB88-vdW against rev-vdW-DF2": {"on_each_member's_sign": {"agree": 6, "disagree": 0, "too_close_to_tell": 4}, "on_each_pair's_order": {"agree": 36, "disagree": 0, "too_close_to_tell": 9}, "mean_difference": 0.03, "mean_absolute_difference_as_percent_of_the_mean_size": 19.0, "mean_absolute_difference_in_changes_between_members_as_percent_of_their_mean_size": 13.1}, "RPBE against rev-vdW-DF2": {"on_each_member's_sign": {"agree": 6, "disagree": 0, "too_close_to_tell": 4}, "on_each_pair's_order": {"agree": 36, "disagree": 0, "too_close_to_tell": 9}, "mean_difference": 0.044, "mean_absolute_difference_as_percent_of_the_mean_size": 21.0, "mean_absolute_difference_in_changes_between_members_as_percent_of_their_mean_size": 13.0}}}, {"quantity": "the barrier, as the rise from the reactants to the highest of them, the top and the products, in eV", "methods_and_checks": ["Plane-wave PAW DFT. rev-vdW-DF2 made the structures and vibrations, from starts that learned potentials proposed, and r²SCAN+rVV10, optB88-vdW and RPBE are single points on those structures. optB88-vdW is close kin to rev-vdW-DF2, so their agreement shows little, and RPBE has no dispersion, so it binds large fragments too weakly. A star marks what is adsorbed. Each fragment is alone in its cell on a clean face, where a film that grows is crowded and rough. Energies are electronic, with no zero-point energy unless they say so. Against 15 barriers of small molecules on Ru, Rh, Ir and NiAl, derived from measurements (three are those of functionals that match molecular beams, one of them RPBE), the mean absolute error was 0.41 eV (46% of the mean size) in rev-vdW-DF2, 0.50 (55%) in r²SCAN+rVV10, 0.35 (39%) in optB88-vdW and 0.16 (18%) in RPBE. On average rev-vdW-DF2 put the 7 from the gas 0.56 eV (77%) too low, the 5 splittings on the surface 0.29 eV (31%) too low and the 3 recombinations 0.28 eV (22%) too high. In rev-vdW-DF2, 29 differences between them of over 0.2 eV (0.87 on average) were 58% off, and 86% had the right sign. So rev-vdW-DF2 missed our pass mark (0.2 eV and 25%, with differences under 50% off and 85% right in sign). RPBE met it. Trends between faces are barely tested. No measured case had a halogen, a precursor or a large ligand, or was on Mo or a silicide."], "members": [{"member": "Co(0001)", "note": "cyclo[C(CHC)CHCHCHCH]* changes the cell's moment by -3.5 μB in rev-vdW-DF2, but by -1.3 in r²SCAN+rVV10, so their magnetic states may differ. The top changes the cell's moment by -3.6 μB in rev-vdW-DF2, but by -1.4 in r²SCAN+rVV10, so their magnetic states may differ.", "rev-vdW-DF2": 0.47, "r²SCAN+rVV10": 0.62, "optB88-vdW": 0.51, "RPBE": 0.56}, {"member": "Ir(111)", "rev-vdW-DF2": 0.56, "r²SCAN+rVV10": 0.53, "optB88-vdW": 0.62, "RPBE": 0.58}, {"member": "Mo(110)", "rev-vdW-DF2": 0.64, "r²SCAN+rVV10": 0.71, "optB88-vdW": 0.63, "RPBE": 0.62}, {"member": "Ni(111)", "rev-vdW-DF2": 0.58, "r²SCAN+rVV10": 0.62, "optB88-vdW": 0.61, "RPBE": 0.64}, {"member": "Ni₂Al₃(10-11)", "rev-vdW-DF2": 0.92, "r²SCAN+rVV10": 0.93, "optB88-vdW": 0.94, "RPBE": 0.98}, {"member": "Rh(111)", "rev-vdW-DF2": 0.55, "r²SCAN+rVV10": 0.56, "optB88-vdW": 0.62, "RPBE": 0.59}, {"member": "Ru(0001)", "rev-vdW-DF2": 0.36, "r²SCAN+rVV10": 0.35, "optB88-vdW": 0.4, "RPBE": 0.38}, {"member": "Ru(10-11)", "rev-vdW-DF2": 0.4, "r²SCAN+rVV10": 0.4, "optB88-vdW": 0.46, "RPBE": 0.44}, {"member": "RuAl(100)", "rev-vdW-DF2": 1.01, "r²SCAN+rVV10": 1.06, "optB88-vdW": 1.07, "RPBE": 1.23}, {"member": "RuAl(110)", "rev-vdW-DF2": 0.59, "r²SCAN+rVV10": 0.51, "optB88-vdW": 0.68, "RPBE": 0.64}], "agreement": {"margin": 0.05, "all methods but RPBE": {"on_each_member's_sign": {"agree": 10, "disagree": 0}, "on_each_pair's_order": {"agree": 29, "disagree": 4, "too_close_to_tell": 12}}, "all methods": {"on_each_member's_sign": {"agree": 10, "disagree": 0}, "on_each_pair's_order": {"agree": 29, "disagree": 4, "too_close_to_tell": 12}}, "r²SCAN+rVV10 against rev-vdW-DF2": {"on_each_member's_sign": {"agree": 10, "disagree": 0}, "on_each_pair's_order": {"agree": 33, "disagree": 3, "too_close_to_tell": 9}, "mean_difference": 0.021, "mean_absolute_difference_as_percent_of_the_mean_size": 7.4, "mean_absolute_difference_in_changes_between_members_as_percent_of_their_mean_size": 30.4}, "optB88-vdW against rev-vdW-DF2": {"on_each_member's_sign": {"agree": 10, "disagree": 0}, "on_each_pair's_order": {"agree": 33, "disagree": 0, "too_close_to_tell": 12}, "mean_difference": 0.046, "mean_absolute_difference_as_percent_of_the_mean_size": 7.9, "mean_absolute_difference_in_changes_between_members_as_percent_of_their_mean_size": 14.1}, "RPBE against rev-vdW-DF2": {"on_each_member's_sign": {"agree": 10, "disagree": 0}, "on_each_pair's_order": {"agree": 32, "disagree": 0, "too_close_to_tell": 13}, "mean_difference": 0.058, "mean_absolute_difference_as_percent_of_the_mean_size": 10.2, "mean_absolute_difference_in_changes_between_members_as_percent_of_their_mean_size": 27.9}}}]}